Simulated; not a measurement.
{"material": "amorphous Si₆₆Zr₂₃Zn₁₁ oxide", "family": "silicate glasses and oxynitrides", "design": {"base": "Si", "second": "Zn", "second_percent": 11, "third": "Zr", "third_percent": 23, "fourth": null, "fourth_percent": 0, "nitrogen": 0}, "nominal_atomic_percent": {"O": 65.4, "Si": 22.84, "Zn": 3.81, "Zr": 7.96}, "method": "One cell of this glass, which learned potentials quenched from the melt and DFT then relaxed. One cell's values scatter about the glass's. Springs kept the hot anions from pairing. So fast a quench leaves more disorder than a real glass has, and the composition may really crystallise or unmix. VASP then calculated the cells in r²SCAN+rVV10 at one k-point, without spin. A cell counts as relaxed if no force is over 0.15 eV/Å. A learned potential proposes how the ions follow a strain or a field, and directions in which it slides are pinned. That can leave one cell's modulus a fifth too high. The moduli are Voigt's averages, an upper bound. Neighbours are counted within 1.32 times the cation's usual distance to its three nearest anions, and their means are over the cations. The mean bond length averages each kind of bond's median. The formation energy is from the elements' crystals and molecules, whose runs had their own cutoff and k-meshes, with no correction. The electrons' responses are plain r²SCAN's. The spectrum is of independent electrons on a finer mesh, with the empty bands raised by HSE06's shift. Tauc's line is fitted where α is 30,000 to 200,000 per cm, and no gap is given where it ends well below the cells' lowest transitions. The index is at 633 nm, from ε∞ in a finite field, with that spectrum's dispersion.", "check_against_measurements": {"summary": "Against measurements on dense films and bulk glasses of oxides and oxynitrides, this method's mean error, and its root-mean-square error in a change, were: density 1% low and 5% (45 cases); Young's modulus 18% low and 21% (29 cases); index 1% high and 3% (34 cases); dielectric constant κ 3% low and 37% (76 cases); Tauc gap 13% low and 23% (31 cases, and 1 with no value). Over amorphous materials of all sorts, they were 1% high and 2% for 50 bond lengths, and 1% high and 13% for 53 coordination numbers. No formation energy or thermal conductivity was compared.", "properties": {"density": {"bar": "met", "least_change_taken_as_resolved": "12%"}, "Young's modulus": {"bar": "missed, with an error in a change of 21% (23% among films), against a bar of 11% and 64% for predicting no change", "least_change_taken_as_resolved": "26%"}, "refractive index": {"bar": "missed, with an error in a change of 4.1% among films, against a bar of 3.5% and 19% for predicting no change", "least_change_taken_as_resolved": "7%"}, "dielectric constant κ": {"bar": "missed, with an error in a change of 37% (45% among films), against a bar of 15% and 90% for predicting no change", "least_change_taken_as_resolved": "57%"}, "Tauc gap": {"bar": "missed, with an error in a change of 23%, against a bar of 9% and 39% for predicting no change", "least_change_taken_as_resolved": "26%"}, "mean bond length": {"bar": "missed, with an error in a change of 2.7% among films, against a bar of 2% and 22% for predicting no change", "least_change_taken_as_resolved": "4%"}, "mean coordination number": {"bar": "missed, with an error in a change of 13% (15% among films), against a bar of 10% and 69% for predicting no change", "least_change_taken_as_resolved": "17%"}}}, "atoms_in_the_cell": {"O": 66, "Si": 23, "Zn": 4, "Zr": 8}, "density_g_per_cm3": 3.157, "youngs_modulus_gpa": 67.723, "mean_coordination": 4.457, "mean_bond_length_angstrom": 1.807, "formation_energy_ev_per_atom": -3.012, "static_dielectric_constant": 7.58, "refractive_index": 1.657, "tauc_gap_ev": 5.923, "bulk_modulus_gpa": 48.146, "shear_modulus_gpa": 26.756, "electronic_dielectric_constant": 2.695, "hse06_gap_between_levels_at_gamma_ev": 5.132, "failures": [], "structure_from_the_learned_potential": {"cubic_cell_side_angstrom": 11.289, "positions_angstrom": {"O": [[2.856, 1.272, 2.646], [10.429, 3.463, 5.634], [6.238, 8.822, 0.636], [7.222, 5.366, 0.206], [8.751, 7.795, 0.244], [9.364, 6.535, 4.653], [3.73, 8.073, 0.04], [10.596, 2.804, 0.515], [0.257, 9.401, 0.657], [1.633, 8.109, 7.203], [9.549, 10.255, 8.538], [3.296, 6.321, 6.178], [6.931, 8.215, 3.555], [9.088, 9.242, 4.731], [3.62, 2.199, 7.271], [9.407, 1.043, 5.842], [7.935, 10.089, 10.526], [2.783, 8.349, 4.471], [0.68, 4.019, 10.003], [1.198, 2.274, 4.411], [5.671, 6.478, 5.206], [4.886, 4.506, 7.126], [10.458, 5.399, 0.46], [1.629, 5.631, 8.11], [4.342, 4.38, 4.547], [8.324, 1.201, 9.426], [2.665, 11.032, 6.73], [5.965, 0.902, 4.805], [11.032, 7.502, 9.797], [1.421, 10.892, 4.036], [1.01, 4.962, 4.463], [3.827, 3.668, 2.088], [9.092, 1.31, 2.16], [8.217, 5.474, 2.635], [3.393, 0.464, 9.209], [7.057, 3.226, 1.837], [8.132, 2.855, 4.429], [1.747, 0.214, 11.272], [7.275, 10.373, 6.367], [7.322, 10.771, 3.136], [5.727, 5.444, 2.443], [0.865, 10.032, 9.351], [9.329, 3.869, 9.807], [4.454, 9.276, 2.36], [4.277, 10.608, 0.109], [9.714, 8.11, 6.865], [5.038, 9.804, 5.045], [5.674, 2.719, 8.912], [6.941, 7.553, 9.801], [5.144, 0.066, 7.275], [0.267, 6.825, 2.301], [7.048, 5.068, 8.908], [11.266, 10.153, 6.546], [0.232, 8.028, 4.872], [10.301, 11.28, 10.864], [5.008, 5.932, 10.448], [10.657, 3.511, 3.011], [3.718, 1.853, 0.209], [3.452, 6.305, 3.067], [0.239, 1.079, 2.276], [8.209, 3.103, 7.023], [3.253, 3.894, 9.177], [3.601, 7.295, 8.72], [2.394, 5.926, 10.611], [9.245, 9.225, 2.241], [5.326, 1.33, 2.259]], "Si": [[0.231, 3.564, 4.474], [7.497, 8.583, 10.923], [4.305, 4.906, 3.0], [5.882, 10.993, 5.898], [6.6, 5.973, 10.108], [4.675, 9.185, 0.735], [9.027, 2.622, 5.755], [10.408, 2.237, 1.969], [4.601, 5.364, 5.821], [1.962, 4.804, 9.488], [9.943, 7.87, 5.279], [4.404, 3.321, 8.168], [3.666, 0.618, 7.623], [2.564, 6.831, 7.558], [0.542, 10.533, 10.817], [3.705, 6.834, 10.292], [7.075, 4.82, 1.705], [1.457, 1.04, 3.385], [8.975, 11.112, 9.814], [8.09, 9.357, 3.34], [3.966, 2.078, 1.786], [10.538, 4.084, 10.788], [3.283, 0.455, 10.795]], "Zn": [[10.093, 5.472, 2.52], [5.24, 10.913, 3.223], [7.501, 6.394, 4.22], [9.992, 10.791, 1.591]], "Zr": [[7.694, 3.136, 8.886], [11.182, 8.695, 8.25], [10.651, 7.511, 0.43], [9.222, 10.516, 6.515], [4.759, 8.076, 4.042], [1.667, 9.751, 5.634], [1.497, 6.786, 3.814], [7.247, 1.675, 3.142]]}}, "structure_relaxed_by_dft": {"cubic_cell_side_angstrom": 11.231, "positions_angstrom": {"O": [[3.108, 1.041, 2.86], [10.409, 3.403, 5.596], [6.217, 8.807, 0.665], [7.178, 5.399, 0.162], [8.739, 7.963, 11.131], [9.36, 6.434, 4.575], [3.715, 8.003, 0.165], [10.419, 2.806, 0.489], [0.181, 9.428, 0.682], [1.611, 8.089, 7.162], [9.417, 10.08, 8.484], [3.396, 6.437, 6.164], [6.852, 8.12, 3.572], [9.042, 9.152, 4.692], [3.59, 2.21, 7.254], [9.242, 1.047, 5.756], [7.655, 10.202, 10.357], [2.735, 8.362, 4.384], [0.59, 4.064, 9.942], [1.339, 2.318, 4.428], [5.73, 6.375, 5.208], [4.79, 4.538, 7.21], [10.288, 5.404, 0.48], [1.7, 5.604, 8.047], [4.306, 4.323, 4.623], [8.325, 1.225, 9.122], [2.651, 10.994, 6.674], [5.993, 0.806, 4.753], [11.135, 7.412, 9.801], [1.222, 10.881, 4.03], [1.054, 4.984, 4.494], [3.596, 3.575, 2.226], [9.343, 1.143, 2.282], [8.162, 5.483, 2.57], [3.382, 0.469, 9.181], [7.404, 3.112, 1.629], [8.099, 2.892, 4.306], [1.668, 0.237, 11.163], [7.218, 10.194, 6.384], [7.377, 10.671, 3.037], [5.72, 5.059, 2.403], [0.78, 9.984, 9.27], [9.212, 3.907, 9.718], [4.47, 9.28, 2.438], [4.202, 10.552, 0.162], [9.664, 7.952, 6.822], [4.96, 9.707, 5.133], [5.618, 2.731, 8.95], [6.716, 7.591, 9.689], [5.139, 0.106, 7.266], [0.29, 6.803, 2.256], [6.984, 5.122, 8.788], [11.16, 10.071, 6.528], [0.239, 7.984, 4.824], [10.132, 11.215, 10.754], [4.929, 5.852, 10.392], [10.684, 3.521, 3.006], [3.619, 1.831, 0.298], [3.534, 6.255, 3.094], [0.627, 1.355, 2.126], [8.105, 3.203, 6.884], [3.165, 3.813, 9.228], [3.56, 7.353, 8.751], [2.34, 5.913, 10.593], [9.18, 8.924, 2.196], [5.44, 1.459, 2.205]], "Si": [[0.308, 3.563, 4.47], [7.353, 8.651, 10.739], [4.277, 4.788, 3.053], [5.862, 10.884, 5.906], [6.511, 5.985, 10.015], [4.65, 9.156, 0.815], [8.955, 2.648, 5.664], [10.52, 2.236, 1.948], [4.612, 5.341, 5.856], [1.914, 4.797, 9.465], [9.903, 7.778, 5.234], [4.331, 3.312, 8.208], [3.645, 0.627, 7.593], [2.592, 6.86, 7.543], [0.45, 10.516, 10.724], [3.66, 6.814, 10.301], [7.127, 4.7, 1.613], [1.572, 1.064, 3.411], [8.846, 11.069, 9.667], [8.04, 9.212, 3.298], [3.968, 2.037, 1.854], [10.398, 4.104, 10.735], [3.221, 0.455, 10.762]], "Zn": [[10.046, 5.469, 2.609], [5.093, 10.985, 3.263], [7.464, 6.257, 4.211], [9.882, 10.573, 1.587]], "Zr": [[7.618, 3.181, 8.767], [11.073, 8.578, 8.225], [10.54, 7.486, 0.436], [9.154, 10.462, 6.46], [4.742, 8.021, 4.116], [1.623, 9.714, 5.592], [1.528, 6.78, 3.753], [7.366, 1.599, 3.03]]}}, "run_times": ["melt and quench on the learned potential PET-MAD-S 1.6 (with VASP's single points, to correct its pressure), 6 runs (99 to 101 atoms): 6,332 to 6,980 s each on 4 vCPUs (AMD EPYC).", "r²SCAN+rVV10 relaxation in VASP, 6 runs (99 to 101 atoms): 484 to 3,423 s each on 16 vCPUs (AMD EPYC).", "r²SCAN response to a field in VASP, 4 runs (99 to 101 atoms): 1,276 to 2,604 s each on 16 vCPUs (AMD EPYC, Intel Xeon).", "r²SCAN+rVV10 force constants in VASP, 4 runs (99 to 101 atoms): 901 to 1,151 s each on 16 vCPUs (AMD EPYC, Intel Xeon).", "r²SCAN+rVV10 elastic constants in VASP, 6 runs (99 to 101 atoms): 1,491 to 2,845 s each on 16 vCPUs (AMD EPYC, Intel Xeon).", "HSE06 levels in VASP, 4 runs (99 to 101 atoms): 169 to 334 s each on 16 vCPUs (AMD EPYC, Intel Xeon).", "r²SCAN optical spectrum in VASP, 4 runs (99 to 101 atoms): 429 to 939 s each on 16 vCPUs (AMD EPYC, Intel Xeon).", "r²SCAN response to a field in VASP (again, by damped steps, as the Born charges had missed their sum rule), 2 runs (99 to 101 atoms): 1,734 to 1,912 s each on 16 vCPUs (Intel Xeon)."]}